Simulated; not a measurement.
{"series": "On fluorinated β-Ga₂O₃(010), with 11.6 F per nm², one Ga atom takes one tfac after another", "what_changes": "their number", "about": "These values are gathered from the members' own records, and the series may have further members that aren't given here. A pair of members is compared in the methods that have both. The methods disagree on it if two put it in opposite orders, each by more than any stated margin, and it's otherwise too close to tell if one is within that margin. Signs are counted likewise. A percentage is null where the mean size is within the margin. Agreement between methods doesn't show that they're right.", "quantities": [{"quantity": "the energy to take up the last ligand from its acid, in eV", "methods_and_checks": ["A model of a step in thermal atomic layer etching. Materials and reagents are varied systematically, so this pair needn't be a known or workable etch. Each value is the energy of its equation's right side less the left, so a large positive one is a very unfavourable step. What isn't in square brackets is a gas. Each gas is the one written molecule, though some would condense or form dimers, as those of Al and Ga do strongly. Plane-wave PAW DFT, with no zero-point terms. Learned potentials proposed the structures, r²SCAN+rVV10 converged them, and any other method is a single point on those. RPBE has no dispersion term, so can put a state that dispersion binds, as it does a large adsorbed molecule, far too high. This sort missed our check against the temperatures at which chlorosilanes and TiCl₄ begin to etch fluoride powders, which tests only an order. Over 17 cases, the energy of an atom's whole removal from one flat face in r²SCAN+rVV10 put 28 of 38 like pairs (74%) in the measured order, where the mark was 75% and chance gives 50%. Those cases rest on seven slabs, and no other ligand or sort of surface was tested. With two or more ligands on the atom, one search alone can miss a far lower form. "], "members": [{"member": "1", "note": "[surface] + Htfac → [Ga with 1 tfac] + HF. tfac is trifluoroacetylacetonate. By a learned potential, the surface with 1 tfac on its Ga atom and 1 F fewer is metastable by about 0.5 eV. The whole face can rebuild to a lower form.", "r²SCAN+rVV10": -0.88, "HSE06-D3(BJ)": -0.79, "rev-vdW-DF2": -0.59, "RPBE": 0.31, "ωB97M-V": -0.93}, {"member": "2", "note": "[Ga with 1 tfac] + Htfac → [Ga with 2 tfac] + HF. tfac is trifluoroacetylacetonate. By a learned potential, the surface with 2 tfac on its Ga atom and 2 F fewer is metastable by about 1.1 eV. The whole face can rebuild to a lower form.", "r²SCAN+rVV10": -0.17, "HSE06-D3(BJ)": -0.13, "rev-vdW-DF2": 0.01, "RPBE": 1.15, "ωB97M-V": -0.27}, {"member": "3", "note": "[Ga with 2 tfac] + Htfac → [Ga with 3 tfac] + HF. With 3 tfac, a ligand is mainly bonded to a neighbouring Ga atom. tfac is trifluoroacetylacetonate. By a learned potential, the surface with 3 tfac on its Ga atom and 3 F fewer is metastable by about 1.6 eV. The whole face can rebuild to a lower form. Its own record lists a doubt.", "r²SCAN+rVV10": 0.58, "HSE06-D3(BJ)": 0.69, "ωB97M-V": 0.33}]}, {"quantity": "the energy for the atom to leave with its ligands, in eV", "methods_and_checks": ["A model of a step in thermal atomic layer etching. Materials and reagents are varied systematically, so this pair needn't be a known or workable etch. Each value is the energy of its equation's right side less the left, so a large positive one is a very unfavourable step. What isn't in square brackets is a gas. Each gas is the one written molecule, though some would condense or form dimers, as those of Al and Ga do strongly. Plane-wave PAW DFT, with no zero-point terms. Learned potentials proposed the structures, r²SCAN+rVV10 converged them, and any other method is a single point on those. RPBE has no dispersion term, so can put a state that dispersion binds, as it does a large adsorbed molecule, far too high. This sort missed our check against the temperatures at which chlorosilanes and TiCl₄ begin to etch fluoride powders, which tests only an order. Over 17 cases, the energy of an atom's whole removal from one flat face in r²SCAN+rVV10 put 28 of 38 like pairs (74%) in the measured order, where the mark was 75% and chance gives 50%. Those cases rest on seven slabs, and no other ligand or sort of surface was tested. With two or more ligands on the atom, one search alone can miss a far lower form. "], "members": [{"member": "1", "note": "[Ga with 1 tfac] → [vacancy] + GaF₂(tfac). By a learned potential, the surface with 1 tfac on its Ga atom and 1 F fewer is metastable by about 0.5 eV. In r²SCAN+rVV10 the vacancy can heal by 1.2 eV. The whole face can rebuild to a lower form.", "r²SCAN+rVV10": 4.92, "HSE06-D3(BJ)": 4.23, "rev-vdW-DF2": 3.82, "RPBE": 1.33, "ωB97M-V": 4.88}, {"member": "2", "note": "[Ga with 2 tfac] → [vacancy] + GaF(tfac)₂. By a learned potential, the surface with 2 tfac on its Ga atom and 2 F fewer is metastable by about 1.1 eV. In r²SCAN+rVV10 the vacancy can heal by 1.2 eV. The whole face can rebuild to a lower form.", "r²SCAN+rVV10": 4.95, "HSE06-D3(BJ)": 4.25, "rev-vdW-DF2": 3.79, "RPBE": 0.37, "ωB97M-V": 4.96}, {"member": "3", "note": "[Ga with 3 tfac] → [vacancy] + Ga(tfac)₃. With 3 tfac, a ligand is mainly bonded to a neighbouring Ga atom. By a learned potential, the surface with 3 tfac on its Ga atom and 3 F fewer is metastable by about 1.6 eV. In r²SCAN+rVV10 the vacancy can heal by 1.2 eV. The whole face can rebuild to a lower form. Its own record lists a doubt.", "r²SCAN+rVV10": 4.02, "HSE06-D3(BJ)": 3.3, "rev-vdW-DF2": 2.69, "ωB97M-V": 4.25}]}, {"quantity": "the energy of the whole removal from this site, in eV", "methods_and_checks": ["A model of a step in thermal atomic layer etching. Materials and reagents are varied systematically, so this pair needn't be a known or workable etch. Each value is the energy of its equation's right side less the left, so a large positive one is a very unfavourable step. What isn't in square brackets is a gas. Each gas is the one written molecule, though some would condense or form dimers, as those of Al and Ga do strongly. Plane-wave PAW DFT, with no zero-point terms. Learned potentials proposed the structures, r²SCAN+rVV10 converged them, and any other method is a single point on those. RPBE has no dispersion term, so can put a state that dispersion binds, as it does a large adsorbed molecule, far too high. This sort missed our check against the temperatures at which chlorosilanes and TiCl₄ begin to etch fluoride powders, which tests only an order. Over 17 cases, the energy of an atom's whole removal from one flat face in r²SCAN+rVV10 put 28 of 38 like pairs (74%) in the measured order, where the mark was 75% and chance gives 50%. Those cases rest on seven slabs, and no other ligand or sort of surface was tested. With two or more ligands on the atom, one search alone can miss a far lower form. "], "members": [{"member": "1", "note": "[surface] + Htfac → [vacancy] + GaF₂(tfac) + HF. In r²SCAN+rVV10 the vacancy can heal by 1.2 eV. The whole face can rebuild to a lower form.", "r²SCAN+rVV10": 4.04, "HSE06-D3(BJ)": 3.44, "rev-vdW-DF2": 3.23, "RPBE": 1.64, "ωB97M-V": 3.95}, {"member": "2", "note": "[surface] + 2 Htfac → [vacancy] + GaF(tfac)₂ + 2 HF. In r²SCAN+rVV10 the vacancy can heal by 1.2 eV. The whole face can rebuild to a lower form.", "r²SCAN+rVV10": 3.9, "HSE06-D3(BJ)": 3.34, "rev-vdW-DF2": 3.21, "RPBE": 1.84, "ωB97M-V": 3.76}, {"member": "3", "note": "[surface] + 3 Htfac → [vacancy] + Ga(tfac)₃ + 3 HF. In r²SCAN+rVV10 the vacancy can heal by 1.2 eV. The whole face can rebuild to a lower form. Its own record lists a doubt.", "r²SCAN+rVV10": 3.55, "HSE06-D3(BJ)": 3.08, "rev-vdW-DF2": 2.97, "RPBE": 2.03, "ωB97M-V": 3.38}], "agreement": {"margin": 0.03, "all methods but RPBE": {"on_each_member's_sign": {"agree": 3, "disagree": 0}, "on_each_pair's_order": {"agree": 2, "disagree": 0, "too_close_to_tell": 1}}, "all methods": {"on_each_member's_sign": {"agree": 3, "disagree": 0}, "on_each_pair's_order": {"agree": 0, "disagree": 3}}, "HSE06-D3(BJ) against r²SCAN+rVV10": {"on_each_member's_sign": {"agree": 3, "disagree": 0}, "on_each_pair's_order": {"agree": 3, "disagree": 0}, "mean_difference": -0.543, "mean_absolute_difference_as_percent_of_the_mean_size": 14.2, "mean_absolute_difference_in_changes_between_members_as_percent_of_their_mean_size": 26.5}, "rev-vdW-DF2 against r²SCAN+rVV10": {"on_each_member's_sign": {"agree": 3, "disagree": 0}, "on_each_pair's_order": {"agree": 2, "disagree": 0, "too_close_to_tell": 1}, "mean_difference": -0.693, "mean_absolute_difference_as_percent_of_the_mean_size": 18.1, "mean_absolute_difference_in_changes_between_members_as_percent_of_their_mean_size": 46.9}, "ωB97M-V against r²SCAN+rVV10": {"on_each_member's_sign": {"agree": 3, "disagree": 0}, "on_each_pair's_order": {"agree": 3, "disagree": 0}, "mean_difference": -0.133, "mean_absolute_difference_as_percent_of_the_mean_size": 3.5, "mean_absolute_difference_in_changes_between_members_as_percent_of_their_mean_size": 16.3}, "RPBE against r²SCAN+rVV10": {"on_each_member's_sign": {"agree": 3, "disagree": 0}, "on_each_pair's_order": {"agree": 0, "disagree": 3}, "mean_difference": -1.99, "mean_absolute_difference_as_percent_of_the_mean_size": 52.0, "mean_absolute_difference_in_changes_between_members_as_percent_of_their_mean_size": 179.6}}}]}